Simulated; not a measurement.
{"material": "amorphous SiO₂/largely crystalline HfO₂ with an oxide layer of Ho, at 10.9×10¹⁴ cations/cm²", "family": "thinner and thicker dipole layers between amorphous silica and largely crystalline hafnia", "design": {"dopant": "Ho", "codopant": null, "share": 50, "cations": 12}, "added_cations_1e14_per_cm2": {"Ho": 10.88}, "method": "Learned potentials made this structure. NEP89 quenched the two films, and PET-MAD relaxed them, and then, with every mass set to 25 u, melted the middle of the stack at 5000 K, held it at 3200 K for 4.5 ps, cooled it to 1400 K in 9 ps and then to 100 K, and relaxed it. r²SCAN in our DFT code at 500 eV (PAW, Γ point, dipole correction) then relaxed it for up to 12 steps, towards 0.12 eV/Å. Atoms tagged 0 stayed where the potentials put them, and those tagged 2 moved as one body. The undoped stacks' and crystalline oxides' values were calculated beforehand in our DFT code, with the same PAW files. A threshold shift is the vacuum step of a blank, which is the same stack with a layer of HfO₂, less this stack's. The learned potential is poor for open 4f shells, so it melted Y in place of Ho, and only the DFT relaxation tells the two apart. There Ho is trivalent, with its 4f electrons held in the core, so their levels are left out of the gap. The blank's layer has as many cations as this one. What HSE06 adds to the blank is taken from a blank with eight. No cell was tested for whether bonds still join the silica to the hafnia.", "check_against_measurements": "At this dose the method failed its check. With La, Al and Y, mean shifts from the blank were 0.37 V off, where predicting no shift gives 0.29, though the three came out in the measured order. From the stack with no layer, which wasn't the check's zero, they were 0.20 V off. The measured values were interpolated or scaled from other doses, and the other elements and quantities are unchecked at this one. No measured shift was compared for Ho.", "limits": "There is no silicon channel, gate metal or fixed charge, and the layer was put at the interface by hand. The potentials have no explicit long-range electrostatics. PET-MAD's energies favour large dipoles more than r²SCAN's do, so it probably exaggerates differences between layers. The slab's free faces can set its gap. The melt's height is fixed by an assumed volume for each oxide, which the added thickness mostly repeats.", "note": "This is one small glass. Its step scatters from glass to glass by 0.6 to 1.2 V, depending on the layer, so only the mean of many is a prediction. A state's shares are as our DFT code divides it among the atoms, and another division would give other shares.", "caution": "Some of these results are doubtful; see the notes after them.", "zero_of_the_shifts": "The blank only adds HfO₂ to HfO₂, which should shift nothing, yet its vacuum step lies 0.41 ± 0.05 V from that of the stack with no layer, for an unknown cause. So the zero of these shifts is unsure by about that much, and those from the blank were mostly more negative than the measured ones.", "threshold_shift_of_all_cells_V": {"mean": -0.715, "standard_error": 0.075, "cells": 128, "mean_from_the_stack_with_no_layer": -0.305}, "r2SCAN": {"vacuum_step_hafnia_less_silica_eV": -0.476, "slab_gap_eV": 4.3, "highest_filled_state_shares": {"O": 0.95, "Si": 0.0, "Hf": 0.03, "Ho": 0.02}, "lowest_empty_state_shares": {"O": 0.47, "Si": 0.02, "Hf": 0.48, "Ho": 0.04}, "threshold_shift_V": -1.468, "largest_force_left_eV_per_angstrom": 0.094, "dopants": {"Ho": {"effective_coordination_number": 5.72, "oxygen_bond_angstrom": 2.287, "share_of_its_oxygens_on_Si": 0.28, "share_of_its_oxygens_on_Hf": 0.74}}, "Si_O_Si_bridges": 42, "oxygens_on_one_Si": 12, "O_O_bonds": 0}, "structure_from_the_learned_potentials": {"cell_angstrom": [10.5, 10.5, 30.0], "elements": "O O O O O Si Si O O O O O O O Si O O Si O O O Si Si Si Si O O Si O O O Si O Si O O O O O O O Si O O O Si O Si O O Si Si O O Si O Si O O Si Si O O O Si O Si O O Si O Si Hf Hf Hf Hf Hf O O O O Hf O O Hf O Hf Hf Hf O O O O Hf O Hf O O O O O O O O O O O O O O O Hf Hf O Hf O Hf O O O Hf O Hf O O O O Hf O Hf O Hf Hf Hf O O O O O O O O O Hf Ho O O O O O O Ho Ho O O Ho O O O Ho O Ho Ho O O O Ho O Ho Ho O Ho O Ho", "tags": "111011110011111000011110100010110000011011011000010000010010110001100001212121212122212122111222111222212211211212212212111122111111212212212211111111111111111111111111111111", "positions_angstrom": [[3.691, 4.207, 15.244], [2.317, 7.461, 10.436], [2.034, 4.853, 10.185], [6.349, 4.383, 5.815], [6.971, 8.892, 9.47], [4.203, 6.805, 12.831], [1.889, 6.127, 11.242], [3.553, 8.149, 13.488], [3.03, 7.819, 6.168], [0.044, 4.913, 8.546], [10.43, 0.16, 10.148], [7.477, 2.515, 12.034], [7.704, 7.348, 11.508], [6.671, 4.995, 11.662], [9.608, 5.528, 16.528], [4.617, 9.996, 6.336], [5.6, 1.878, 5.822], [1.66, 4.864, 8.602], [2.139, 3.711, 7.57], [3.043, 5.728, 12.389], [6.449, 6.404, 9.346], [6.17, 3.424, 11.663], [2.479, 8.79, 9.515], [7.954, 4.515, 6.08], [6.411, 6.418, 10.95], [3.749, 8.804, 8.517], [10.024, 2.492, 7.501], [2.183, 3.877, 5.949], [5.965, 3.065, 10.131], [4.959, 3.397, 7.895], [0.241, 9.918, 12.896], [8.998, 2.992, 11.583], [3.728, 3.622, 5.519], [8.817, 10.15, 6.216], [9.662, 0.844, 5.484], [1.021, 2.878, 5.354], [1.15, 9.013, 8.514], [8.686, 6.566, 17.361], [5.064, 7.104, 11.484], [2.187, 6.271, 8.007], [0.527, 6.352, 12.026], [3.558, 0.773, 11.187], [5.723, 0.973, 8.294], [9.465, 8.34, 9.843], [2.769, 9.936, 10.621], [6.803, 7.678, 8.367], [1.872, 5.429, 5.54], [10.202, 9.527, 8.998], [5.679, 7.827, 7.198], [4.8, 0.351, 12.136], [5.149, 3.364, 6.267], [10.038, 2.383, 5.873], [9.385, 9.998, 7.717], [8.171, 4.303, 7.695], [5.798, 0.552, 6.712], [3.797, 1.734, 9.88], [9.48, 3.697, 8.443], [8.848, 3.365, 5.333], [9.355, 4.136, 12.656], [4.233, 8.568, 7.002], [8.102, 8.711, 10.633], [9.123, 3.259, 9.984], [7.244, 10.468, 6.332], [8.555, 5.945, 5.563], [9.135, 7.288, 6.282], [2.426, 1.398, 12.192], [5.082, 2.263, 9.046], [8.223, 7.359, 7.641], [0.26, 7.228, 6.46], [1.817, 6.752, 6.496], [8.934, 8.699, 5.481], [9.942, 0.162, 11.712], [0.918, 1.363, 24.23], [4.187, 3.223, 18.992], [3.513, 3.114, 23.145], [1.638, 8.291, 20.536], [8.761, 6.613, 23.122], [5.747, 6.237, 20.02], [2.396, 4.862, 22.85], [8.351, 4.879, 19.272], [7.641, 4.864, 22.838], [4.114, 9.968, 19.128], [4.884, 3.118, 24.619], [7.326, 10.108, 24.656], [6.178, 1.362, 24.242], [8.321, 10.238, 21.002], [3.514, 6.615, 23.143], [9.375, 3.037, 19.084], [8.759, 10.113, 23.121], [2.07, 3.111, 24.667], [4.521, 1.319, 18.418], [5.094, 4.538, 17.766], [2.951, 8.026, 18.985], [6.178, 4.863, 24.239], [10.128, 3.113, 24.597], [0.922, 4.861, 24.232], [5.7, 10.34, 20.439], [6.088, 9.368, 15.342], [1.155, 3.019, 15.093], [4.923, 1.37, 22.66], [4.923, 8.364, 22.659], [7.327, 6.614, 24.653], [2.068, 6.614, 24.659], [8.187, 6.638, 21.08], [7.642, 8.363, 22.835], [10.17, 1.367, 22.641], [0.174, 8.33, 18.829], [3.12, 3.162, 20.87], [10.171, 8.367, 22.642], [3.092, 9.981, 20.918], [3.717, 1.302, 14.662], [6.18, 8.361, 24.237], [9.278, 6.788, 19.354], [7.326, 3.114, 24.655], [0.922, 8.364, 24.23], [2.257, 10.401, 18.325], [3.511, 10.116, 23.142], [4.882, 10.116, 24.614], [9.121, 9.802, 16.973], [2.067, 10.114, 24.663], [4.624, 8.022, 15.388], [2.929, 6.668, 21.179], [6.963, 1.355, 20.689], [8.989, 5.238, 15.055], [10.129, 6.614, 24.597], [4.882, 6.615, 24.619], [0.507, 3.517, 20.129], [6.992, 4.811, 20.725], [3.303, 9.392, 15.926], [4.519, 6.555, 18.334], [8.096, 8.441, 19.124], [1.9, 4.945, 20.667], [8.759, 3.114, 23.122], [9.471, 10.135, 19.183], [2.395, 1.366, 22.847], [10.17, 4.862, 22.644], [0.51, 6.432, 20.367], [2.397, 8.367, 22.849], [4.921, 4.868, 22.659], [0.468, 10.009, 20.609], [10.126, 10.119, 24.596], [7.642, 1.363, 22.844], [10.486, 1.355, 18.751], [9.596, 9.885, 14.983], [2.489, 1.158, 16.558], [8.412, 9.96, 11.61], [5.045, 3.13, 12.751], [9.005, 8.068, 14.557], [7.999, 1.402, 19.003], [9.896, 1.739, 12.07], [8.476, 0.89, 14.429], [9.251, 6.4, 13.17], [6.558, 8.332, 20.711], [8.357, 3.051, 21.04], [0.583, 6.221, 16.521], [7.369, 8.407, 16.971], [3.278, 6.801, 16.637], [5.887, 3.15, 20.265], [9.732, 3.995, 17.184], [1.57, 1.35, 20.29], [5.424, 8.509, 18.505], [2.876, 3.102, 13.601], [1.679, 8.364, 17.116], [5.843, 6.8, 16.608], [1.013, 10.223, 15.464], [2.472, 2.849, 17.917], [2.136, 4.607, 16.644], [6.926, 2.996, 15.005], [2.467, 10.116, 13.672], [6.026, 1.17, 14.012], [2.962, 5.159, 18.975], [9.22, 2.98, 14.737], [5.176, 6.356, 14.037], [5.713, 4.698, 15.596]]}, "structure_after_r2SCAN": {"cell_angstrom": [10.5, 10.5, 30.0], "elements": "O O O O O Si Si O O O O O O O Si O O Si O O O Si Si Si Si O O Si O O O Si O Si O O O O O O O Si O O O Si O Si O O Si Si O O Si O Si O O Si Si O O O Si O Si O O Si O Si Hf Hf Hf Hf Hf O O O O Hf O O Hf O Hf Hf Hf O O O O Hf O Hf O O O O O O O O O O O O O O O Hf Hf O Hf O Hf O O O Hf O Hf O O O O Hf O Hf O Hf Hf Hf O O O O O O O O O Hf Ho O O O O O O Ho Ho O O Ho O O O Ho O Ho Ho O O O Ho O Ho Ho O Ho O Ho", "tags": "111011110011111000011110100010110000011011011000010000010010110001100001212121212122212122111222111222212211211212212212111122111111212212212211111111111111111111111111111111", "positions_angstrom": [[3.616, 4.312, 15.072], [2.284, 7.47, 10.405], [2.019, 4.845, 10.178], [6.349, 4.383, 5.815], [6.937, 8.929, 9.416], [4.103, 6.862, 12.679], [1.804, 6.143, 11.194], [3.472, 8.236, 13.283], [3.03, 7.819, 6.168], [0.044, 4.913, 8.546], [10.425, 0.218, 10.068], [7.471, 2.588, 12.031], [7.593, 7.446, 11.478], [6.675, 5.054, 11.632], [9.462, 5.673, 16.172], [4.617, 9.996, 6.336], [5.6, 1.878, 5.822], [1.66, 4.864, 8.602], [2.139, 3.711, 7.57], [2.932, 5.766, 12.358], [6.469, 6.393, 9.31], [6.157, 3.475, 11.652], [2.474, 8.799, 9.509], [7.954, 4.515, 6.08], [6.358, 6.452, 10.91], [3.749, 8.804, 8.517], [10.024, 2.492, 7.501], [2.183, 3.877, 5.949], [5.956, 3.062, 10.117], [4.959, 3.397, 7.895], [0.205, 9.94, 12.753], [8.986, 3.04, 11.557], [3.728, 3.622, 5.519], [8.817, 10.15, 6.216], [9.662, 0.844, 5.484], [1.021, 2.878, 5.354], [1.15, 9.013, 8.514], [8.644, 6.759, 17.035], [4.947, 7.089, 11.304], [2.187, 6.271, 8.007], [0.412, 6.38, 11.894], [3.529, 0.815, 11.121], [5.723, 0.973, 8.294], [9.432, 8.375, 9.861], [2.756, 9.948, 10.6], [6.803, 7.678, 8.367], [1.872, 5.429, 5.54], [10.202, 9.527, 8.998], [5.679, 7.827, 7.198], [4.778, 0.428, 12.062], [5.149, 3.364, 6.267], [10.038, 2.383, 5.873], [9.385, 9.998, 7.717], [8.171, 4.303, 7.695], [5.798, 0.552, 6.712], [3.758, 1.759, 9.8], [9.48, 3.697, 8.443], [8.848, 3.365, 5.333], [9.351, 4.19, 12.603], [4.233, 8.568, 7.002], [8.048, 8.787, 10.601], [9.086, 3.269, 9.954], [7.244, 10.468, 6.332], [8.555, 5.945, 5.563], [9.135, 7.288, 6.282], [2.382, 1.452, 12.081], [5.082, 2.269, 9.043], [8.223, 7.359, 7.641], [0.26, 7.228, 6.46], [1.817, 6.752, 6.496], [8.934, 8.699, 5.481], [9.909, 0.232, 11.613], [0.78, 1.543, 23.817], [4.072, 3.366, 18.648], [3.374, 3.294, 22.732], [1.535, 8.502, 20.148], [8.623, 6.794, 22.709], [5.63, 6.457, 19.689], [2.258, 5.042, 22.437], [8.21, 5.059, 18.877], [7.503, 5.044, 22.425], [4.007, 10.133, 18.718], [4.745, 3.298, 24.206], [7.187, 10.288, 24.242], [6.039, 1.542, 23.829], [8.169, 10.399, 20.606], [3.375, 6.795, 22.73], [9.242, 3.209, 18.727], [8.621, 10.293, 22.708], [1.932, 3.291, 24.254], [4.378, 1.485, 17.979], [5.035, 4.698, 17.498], [2.859, 8.203, 18.601], [6.04, 5.043, 23.826], [9.989, 3.293, 24.184], [0.784, 5.041, 23.819], [5.574, 10.523, 20.018], [5.994, 9.539, 15.066], [1.138, 3.03, 14.961], [4.784, 1.55, 22.247], [4.785, 8.544, 22.246], [7.188, 6.794, 24.24], [1.93, 6.794, 24.246], [8.055, 6.811, 20.69], [7.504, 8.543, 22.422], [10.032, 1.547, 22.228], [0.08, 8.503, 18.457], [3.0, 3.335, 20.49], [10.032, 8.547, 22.229], [2.981, 10.156, 20.515], [3.623, 1.4, 14.503], [6.041, 8.541, 23.824], [9.176, 6.962, 19.012], [7.188, 3.295, 24.242], [0.784, 8.544, 23.817], [2.096, 10.562, 18.027], [3.373, 10.297, 22.729], [4.744, 10.297, 24.201], [8.99, 9.947, 16.674], [1.929, 10.294, 24.25], [4.546, 8.144, 15.155], [2.814, 6.844, 20.761], [6.835, 1.526, 20.308], [8.631, 5.336, 14.818], [9.99, 6.795, 24.184], [4.744, 6.795, 24.206], [0.382, 3.691, 19.741], [6.858, 4.991, 20.334], [3.251, 9.535, 15.696], [4.41, 6.712, 18.025], [7.987, 8.605, 18.763], [1.773, 5.114, 20.289], [8.621, 3.294, 22.709], [9.355, 10.315, 18.803], [2.256, 1.546, 22.434], [10.032, 5.042, 22.231], [0.405, 6.601, 19.978], [2.259, 8.547, 22.436], [4.782, 5.048, 22.246], [0.35, 10.218, 20.215], [9.988, 10.299, 24.183], [7.503, 1.543, 22.431], [10.351, 1.538, 18.325], [9.505, 9.958, 14.723], [2.293, 1.35, 16.3], [8.36, 10.069, 11.514], [5.0, 3.232, 12.698], [8.855, 8.144, 14.354], [7.869, 1.584, 18.62], [9.9, 1.793, 11.992], [8.388, 0.975, 14.235], [9.122, 6.449, 13.008], [6.455, 8.536, 20.324], [8.227, 3.234, 20.638], [0.452, 6.306, 16.006], [7.284, 8.521, 16.649], [3.165, 6.936, 16.308], [5.757, 3.311, 19.915], [9.609, 4.141, 16.822], [1.47, 1.537, 19.807], [5.33, 8.675, 18.118], [2.819, 3.168, 13.463], [1.585, 8.507, 16.775], [5.771, 6.919, 16.331], [0.922, 10.245, 15.268], [2.291, 2.987, 17.697], [2.013, 4.736, 16.378], [6.809, 3.02, 14.945], [2.406, 10.196, 13.548], [5.913, 1.173, 13.988], [2.837, 5.319, 18.583], [9.0, 3.056, 14.651], [5.13, 6.453, 13.84], [5.641, 4.799, 15.37]]}, "notes_on_the_results": {"known_limit": "Where our DFT code holds a lanthanide's 4f shell in the core, it uses pslibrary's PAW files with an added f projector. That projector was set by agreement with VASP, so a repeat in VASP isn't wholly independent. "}, "run_times": ["melt and quench of 2 cells with the learned potential PET-MAD, 64 runs (174 atoms): 2,765 to 5,926 s each on 4 vCPUs (AMD EPYC, Intel Xeon).", "r²SCAN relaxation in our DFT code, 128 runs (174 atoms): 174 to 1,104 s each on 16 vCPUs (AMD EPYC, Intel Xeon).", "HSE06 single point in our DFT code, 4 runs (174 atoms): 585 to 1,023 s each on 16 vCPUs (AMD EPYC, Intel Xeon)."]}